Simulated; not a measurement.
{"formula": "Li2ScAsSe4", "space_group": "P2/m", "property": "refractive index and optical absorption", "method": {"name": "r²SCAN by independent particles, moved to HSE06's gap, without excitons, local fields, phonons or spin–orbit coupling", "program": "dft", "known_error": "In our tests on 54 crystals with direct gaps over 1.2 eV, it missed the refractive index measured below the gap by 3% on average, while Abbe numbers were about a quarter too high, and absorption near the edge was often only half the measured."}, "notes": ["The onsets share the error of HSE06's gap. In our tests on 150 semiconductors to which it gave 1 to 4 eV, HSE06 missed the measured gap by 0.3 eV on average, and was up to about 1 eV too narrow in ionic ones.", "Coordinates of k are in the reciprocal axes of the conventional cell.", "The remaining notes are on the crystal's structure and ground state.", "The gap in r²SCAN is typically 20 to 30% too narrow, by our tests."], "structure": {"cell": {"a": 6.713, "b": 3.853, "c": 6.766, "beta": 109.2}, "sites": [["Li", "1a", 0, 0, 0], ["Li", "1e", 0.5, 0.5, 0], ["Sc", "1f", 0, 0.5, 0.5], ["As", "1g", 0.5, 0, 0.5], ["Se", "2m", 0.2489, 0, 0.7392], ["Se", "2n", 0.2539, 0.5, 0.2601]], "relaxed_in": "r²SCAN", "starting_structure": "a calculated one from the Alexandria database"}, "values": {"refractive_index_at_long_wavelengths": 3.23, "electronic_permittivity": 10.4, "refractive_index_at_589_nm": 3.97, "refractive_index_at_589_nm_by_polarisation": {"nearly perpendicular to the ab plane": 3.4, "along b": 4.15, "at 3° from a": 4.31}, "birefringence_at_long_wavelengths": 0.368, "birefringence_at_589_nm": 0.915, "abbe_number": null, "onset_of_direct_absorption_at_1_per_μm_eV": 2.21, "onset_above_band_gap_eV": 0.56, "onset_of_direct_absorption_at_10_per_μm_eV": 2.52, "direct_absorption_at_589_nm_per_μm": 0, "efficiency_of_an_ideal_solar_cell_0.5_μm_thick_by_direct_absorption_percent": 12.9}, "ground_state": {"method": "r²SCAN", "program": "dft", "energy_above_hull_meV_per_atom": 40, "magnetic_order": "none"}, "notes_on_the_results": {"notes": ["Every transition is moved up by 0.35 eV, which makes the least direct gap 2.16 eV, as in HSE06. The band gap in HSE06 is 1.65 eV, and without phonons nothing is absorbed between the two.", "The transition across r²SCAN's least direct gap, at the zone-boundary point k = (0.5, 0, 0), is allowed: its Kane energy 2|p|²/m is 1.47 eV, as a mean over polarisations.", "Some polarisation reaches 1 per μm at 2.18 eV, and at 2.50 eV all of them do, a spread of 0.32 eV. The first polarisation lies at 4° from a and the last perpendicular to the ab plane, 84° apart.", "Up to 9 eV, the mean ε₂, smoothed by 0.1 eV, has peaks of 17 at 2.9 eV and 19 at 3.8 eV.", "The mean index rises by 1.3172 from 656 to 486 nm, for an Abbe number of 2.3, which doesn't count, since the crystal absorbs at or near those wavelengths.", "Sunlight (AM1.5G) offers 24.1 mA/cm² above the band gap of 1.65 eV, of which a film 500 nm thick on a mirror, with no reflection at its front, absorbs 10.5 by direct transitions. With only the radiative loss of a perfect absorber with that gap, a film's efficiency would be 12.9%. With so indirect a gap a real film also absorbs with a phonon's help, as silicon does, and could be far more efficient."]}, "run_times": {"this_property": ["HSE06 single point with band energies (8 atoms, 96 k-points, bands at 3 k-points): 11 s on 16 vCPUs (AMD EPYC).", "r²SCAN single point with independent-particle optics (8 atoms, 96 k-points, 86 bands, k·p interpolation between the k-points): 44 s on 4 vCPUs (Intel Xeon).", "r²SCAN single point with independent-particle optics (8 atoms, 96 k-points, 1 k-point for the optics, 19 empty bands): 16 s on 4 vCPUs (Intel Xeon).", "Together these used 6.9 vCPU-minutes."]}}